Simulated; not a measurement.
{"formula": "TaMnFeGe", "space_group": "F-43m", "property": "Seebeck coefficient against doping and temperature", "of": {"carriers": "electrons"}, "method": {"name": "Boltzmann equation at a constant relaxation time, on r²SCAN's bands with spin–orbit coupling", "program": "The DFT code and BoltzTraP2 26.3.1", "known_error": "In our tests on 18 doped crystals with gaps under 1 eV in r²SCAN, it missed 76 measured coefficients by 24 μV/K in the median, and nine in ten by under 100."}, "notes": ["BoltzTraP2 interpolated the bands from 80 k-points that symmetry leaves distinct, and misses further points near the edges by about 1 meV.", "In an intermetallic compound of a transition metal, HSE06 can make the gap far too wide.", "Each mass is that of one parabolic band with as many electrons and the same conductivity or Seebeck coefficient. Those are of the electrons alone, and count the undoped crystal's own among them.", "While one sign of carrier conducts, the coefficient depends on how the relaxation time changes with energy, and not on its length. The second set of values has scattering in proportion to the density of states, which in doped crystals missed measurements by more, nearly always falling short, and sometimes had the wrong sign.", "Doping only moves the Fermi level in the static crystal's bands, which is crude at 10²¹ per cm³. Phonon drag and polarons are left out, and whether the crystal can be so doped or so heated isn't calculated.", "The remaining notes are on the crystal's structure and ground state.", "r²SCAN puts the magnetic metals Cr, Fe and Co too low in energy beside many of their compounds, so one that has been made can seem unstable, most of all where that element is among its competing phases.", "In an intermetallic compound, boride, carbide or silicide of a transition metal, the gap in r²SCAN can be too wide as well as too narrow."], "caution": "Some of these results are doubtful; see the notes after them.", "structure": {"cell": {"a": 5.872}, "sites": [["Ta", "4a", 0, 0, 0], ["Mn", "4c", 0.25, 0.25, 0.25], ["Fe", "4d", 0.75, 0.75, 0.75], ["Ge", "4b", 0.5, 0.5, 0.5]], "relaxed_in": "r²SCAN", "starting_structure": "a calculated one from the Open Quantum Materials Database"}, "values": {"net_doping_per_cm3": [1e+18, 1e+19, 1e+20, 1e+21], "seebeck_coefficient_microvolt_per_K": {"300 K": [-505, -311, -153, -109], "600 K": [-145, -520, -353, -215], "900 K": [187, 70, -402, -289]}, "seebeck_coefficient_with_scattering_by_density_of_states_microvolt_per_K": {"300 K": [-424, -230, -58, 66], "600 K": [57, -358, -194, -24], "900 K": [242, 199, -184, -104]}, "conductivity_over_relaxation_time_1e18_per_ohm_m_s": {"300 K": [0.049, 0.47, 3.7, 16], "600 K": [0.041, 0.17, 1.6, 11], "900 K": [0.55, 0.49, 1.0, 8.3]}, "undoped_seebeck_coefficient_microvolt_per_K": {"300 K": -95, "600 K": 192, "900 K": 198}, "undoped_seebeck_coefficient_with_scattering_by_density_of_states_microvolt_per_K": {"300 K": 193, "600 K": 281, "900 K": 246}, "undoped_conductivity_over_relaxation_time_1e18_per_ohm_m_s": {"300 K": 7.1e-05, "600 K": 0.043, "900 K": 0.56}, "undoped_carriers_of_each_sign_per_cm3": {"300 K": 750000000000000.0, "600 K": 8.1e+17, "900 K": 1.5e+19}, "fermi_level_above_the_conduction_band_bottom_eV": {"300 K": [-0.09, -0.03, 0.05, 0.14], "600 K": [-0.27, -0.17, -0.05, 0.08], "900 K": [-0.33, -0.31, -0.18, 0.0]}, "conductivity_mass_in_electron_masses": {"300 K": [0.58, 0.59, 0.76, 1.8], "600 K": [1.7, 1.7, 1.8, 2.5], "900 K": [3.0, 3.0, 3.1, 3.4]}, "seebeck_mass_in_electron_masses": {"300 K": [1.1, 1.1, 1.4, 4.0], "600 K": [3.3, 3.3, 3.6, 5.5], "900 K": [5.9, 5.9, 6.0, 6.8]}, "highest_power_factor_over_relaxation_time_1e10_W_per_m_K2_s": {"300 K": 18, "600 K": 52, "900 K": 70}, "doping_at_that_power_factor_per_cm3": {"300 K": 1e+21, "600 K": 1e+21, "900 K": 1e+21}, "seebeck_coefficient_at_that_power_factor_microvolt_per_K": {"300 K": -109, "600 K": -215, "900 K": -289}, "gap_of_these_bands_eV": 0.52}, "ground_state": {"method": "r²SCAN", "program": "dft", "energy_above_hull_meV_per_atom": 171, "magnetic_order": "none"}, "notes_on_the_results": {"notes": ["The undoped crystal's own electrons and holes change the coefficient by 10 μV/K or more up to 10¹⁹ per cm³ at 600 K and up to 10²⁰ at 900 K, and the second set's often at heavier doping and lower temperature too. Those values, of which some even have their sign reversed, hang on the gap, and on giving electrons and holes the same relaxation time. HSE06 gives these bands a gap of 1.21 eV.", "The bands have a gap of 0.52 eV, against a gap of 0.59 eV without spin–orbit coupling.", "Within 0.3 eV of their bottom, the conduction bands have minima at X (3 valleys), at Γ (one valley, 0.19 eV higher), at X (3 valleys, 0.23 eV higher) and at X (3 valleys, 0.25 eV higher). Valleys with a barrier of under 15 meV between them count as one.", "The undoped values hang on the gap, and the coefficient above all on the assumption that electrons and holes have the same relaxation time. At 300 K the two sets disagree even in its sign, so the bands alone don't settle it. At 300 K they hold only for a perfect crystal, since a real one's defects can outnumber so few carriers. At 300 K the coefficient can be tens of μV/K off, since the sums count no state over 18 kT from the Fermi level.", "The highest power factor is sought among the dopings of 10¹⁷ to 10²¹ per cm³ that give the coefficient the carriers' own sign, and leave the Fermi level within 0.5 eV of the gap. At 300, 600 and 900 K it is still rising at one of those limits."]}, "run_times": {"this_property": ["r²SCAN+SOC single point with band energies, 3 runs (4 atoms, 7×7×7 k-mesh): from 8 s (bands at 17 k-points) to 12 s (bands at 60 k-points) on 4 vCPUs (AMD EPYC), summing to 31 s.", "BoltzTraP2, band interpolation and Boltzmann transport (4 atoms, 14 bands, 80 irreducible k-points): 24 s on 4 vCPUs (Intel Xeon).", "BoltzTraP2, band interpolation and search for valleys (4 atoms, 14 bands, 80 irreducible k-points): 7 s on 4 vCPUs (Intel Xeon).", "Together these used 4.1 vCPU-minutes."]}}